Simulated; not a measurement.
{"formula": "CsPbI3", "space_group": "Pnma", "property": "relaxed structure and ground state", "method": {"name": "r²SCAN+D4", "program": "dft", "in_general": "The crystal is relaxed with density functional theory in a plane-wave PAW code, using r²SCAN+D4, with spin. That is r²SCAN, a meta-GGA functional, with the D4 correction for dispersion forces. DFT starts from a learned potential's guess (PET-MAD or PET-OMat) where that lies near the starting structure, and from the starting structure too where the guess goes far. A few collinear magnetic orders are tried wherever a moment survives, and the relaxation keeps the starting symmetry unless such an order lowers it. All this is at 0 K, for perfectly ordered crystals, without zero-point energy, spin–orbit coupling or a Hubbard U. D4 adds an attraction between pairs of atoms, whose strength goes by their elements, their numbers of neighbours and their estimated charges, and a term for triples. For many elements the pairs' strength can change abruptly with the number of neighbours, which put steps of up to 40 meV per atom in the energies of their measured crystals as we scaled the cells. Such steps turned up with Be, Na, Mg, K, Ca, Cr, Mn, Fe, Co, Ni, Rb, Sr, Tc, Ru, Pd, In, Sn, Cs, Ba, Eu, Re, Os, Tl and Pb, though seldom with some of them. Smaller ones, of up to about 7 meV per atom, also turned up with some of the other elements, most often Mo and W.", "caveats": ["Spin–orbit coupling, which is left out, may narrow this gap. In our tests on 186 insulators with lead, pooled over methods from PBE and r²SCAN to hybrids and G₀W₀, it took 0.3 eV off the gap in the median, and up to 1.4.", "Two forms have this group. This is the yellow one, and the black perovskite is calculated apart."]}, "notes": ["The dispersion term of r²SCAN+D4 can change abruptly with an atom's number of neighbours. As we scaled measured crystals' cells, this put steps of up to 5 meV per atom in the energies of some with Cs, and of up to 13 meV per atom in the energies of some with Pb. We didn't check this crystal or its elements' references for such a step. One could make its cell and energy wrong."], "values": {"volume_Å3_per_atom": 45.56, "density_g_per_cm3": 5.25, "formation_energy_eV_per_atom": -1.199, "band_gap_eV": 2.87, "least_direct_gap_eV": 2.92, "magnetic_order": "none"}, "structure": {"cell": {"a": 10.564, "b": 4.82, "c": 17.894}, "sites": [["Cs", "4c", 0.0825, 0.25, 0.1718], ["Pb", "4c", 0.3387, 0.25, 0.9393], ["I", "4c", 0.2015, 0.25, 0.7869], ["I", "4c", 0.3373, 0.25, 0.5022], ["I", "4c", 0.4691, 0.25, 0.1128]], "relaxed_in": "r²SCAN+D4", "starting_structure": "a measured one from the Crystallography Open Database", "before_relaxation": {"space_group": "Pnma", "cell": {"a": 10.45, "b": 4.796, "c": 17.76}, "sites": [["Cs", "4c", 0.0843, 0.25, 0.1709], ["Pb", "4c", 0.3397, 0.25, 0.938], ["I", "4c", 0.2009, 0.25, 0.7872], ["I", "4c", 0.3367, 0.25, 0.5016], ["I", "4c", 0.4681, 0.25, 0.1145]]}}, "measured": ["Measured at 295 K: a = 10.450 Å, b = 4.796 Å and c = 17.760 Å (Straus et al., Journal of the American Chemical Society, 2019; COD 4127358). The relaxed volume is 2.4% larger. In the measured cell, the relaxed fractional coordinates put every atom within 0.04 Å of its measured place."], "notes_on_the_results": {"notes": ["Relaxed CsPbI₃: space group Pnma, 20 atoms in the primitive cell, 45.56 Å³ per atom, 5.25 g/cm³", "Neighbours: Cs has 9 I at 3.91 to 4.22 Å. Pb has 6 I at 3.09 to 3.40 Å [PbI₆ octahedron, angles 85 to 96°]. I1 has 1 Pb at 3.09 Å and 4 Cs (2 at 3.91 and 2 at 3.92 Å). I2 has 2 Pb at 3.25 Å (96° apart) and 3 Cs (2 at 3.97 and 1 at 4.05 Å). I3 has 3 Pb (2 at 3.29 and 1 at 3.40 Å) and 2 Cs at 4.04 and 4.22 Å.", "Formation energy: −1.199 eV per atom, from bcc Cs (space group Im-3m), fcc Pb (space group Fm-3m) and solid I₂ (space group Cmce).", "Magnetism: no moments survive from a start with parallel spins.", "Band gap (r²SCAN+D4): 2.87 eV, indirect, from a point near k = (0, 0.17, 0) to the zone-boundary point k = (0.5, 0, 0.5). The least direct gap is 2.92 eV, at a point near k = (0.39, 0, 0). Spin–orbit coupling, which is left out, may narrow this gap. In our tests on 186 insulators with lead, pooled over methods from PBE and r²SCAN to hybrids and G₀W₀, it took 0.3 eV off the gap in the median, and up to 1.4. Here k is in the reciprocal axes of the conventional cell."]}, "run_times": {"this_calculation": ["r²SCAN+D4 single point (20 atoms, 12 k-points, spin-polarised): 64 s on 4 vCPUs (AMD EPYC).", "r²SCAN+D4 relaxation, 2 runs (20 atoms): 20 s (48 k-points, 2 steps) and 29 s (12 k-points, 5 steps) on 16 vCPUs.", "r²SCAN+D4 single point with band energies, 3 runs (20 atoms, 12 k-points): from 15 s (bands at 24 k-points) to 53 s (bands at 14 k-points) on 16 vCPUs, summing to 88 s.", "Together these used 41 vCPU-minutes."]}}